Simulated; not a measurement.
{"formula": "SrCd2Sb2", "space_group": "P-3m1", "property": "an insulator's quasiparticle gap, as photoemission measures it", "method": {"name": "G₀W₀, starting from the crystal as relaxed in r²SCAN+rVV10", "program": "dft", "settings": {"start": "PBE"}, "in_general": "One step of many-body perturbation theory corrects a starting functional's band edges for screened exchange and correlation. Excitons, phonons and spin–orbit coupling, which usually lower absorption edges, are left out. Started from r²SCAN it averaged 0.1 eV above 24 simple solids' measured gaps, and started from HSE06 0.3, scattering by 0.2. From r²SCAN, shallow filled d levels left gaps too narrow, by 1.4 eV in CuCl and 0.5 in ZnO, probably partly because our basis is incomplete. The DFT code calculates the quasiparticle levels. Our own scripts extrapolate them in plane waves and k-points, interpolate the corrections onto the crystal's denser bands, and for heavy atoms may estimate spin–orbit coupling from its effect in r²SCAN."}, "values": {"band_gap_by_G₀W₀_from_PBE_in_eV": null, "least_direct_gap_by_G₀W₀_from_PBE_in_eV": null, "excess_of_the_least_direct_gap_over_the_band_gap_by_G₀W₀_from_PBE_in_eV": null}, "structure": {"cell": {"a": 4.723, "c": 7.816}, "sites": [["Sr", "1a", 0, 0, 0], ["Cd", "2d", "1/3", "2/3", 0.3691], ["Sb", "2d", "1/3", "2/3", 0.7496]], "relaxed_in": "r²SCAN+rVV10", "starting_structure": "a measured one from the Crystallography Open Database"}, "notes_on_the_results": {"notes": ["G₀W₀ from PBE: no result, since PBE leaves this crystal with no gap, or one under 0.1 eV, and so would screen it as a metal. It counts as no value, but on 108 k-points and with nothing extrapolated, the start's gap was 0.03 eV, and G₀W₀'s was 0.43."]}, "run_times": {"this_calculation": ["G₀W₀@PBE quasiparticle energies with their ground state (5 atoms, 108 k-points, 383 bands, 100 eV screening cutoff): 4.5 min on 16 vCPUs (AMD EPYC)."]}}